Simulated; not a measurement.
{"series": "Decomposition of Ti(L)4 in the gas", "what_changes": "the ligand L", "about": "These values are gathered from the members' own records, and the series may have further members that aren't given here. A pair of members is compared in the methods that have both. The methods disagree on it if two put it in opposite orders, each by more than any stated margin, and it's otherwise too close to tell if one is within that margin. Signs are counted likewise. A percentage is null where the mean size is within the margin. Agreement between methods doesn't show that they're right.", "quantities": [{"quantity": "log10 of the forward rate per second of the first step of decomposition, or of a ceiling on it, at 300 °C", "methods_and_checks": ["Single points in Gaussian bases in the DFT code, on PBE0-D3(BJ) structures, for the single steps that a search with the learned potential OrbMol-v2 found likeliest. Saddles have transition-state theory's rates, and bonds that break without one a ceiling, from rejoining at every collision. The rates are for 10 Pa of the vapour in 100 Pa of N2, and are forward ones alone, so less is lost where the products rejoin. Surfaces, chains and routes of several steps aren't counted, and can be far faster. Against 5 measured rates of silanes' and aluminium alkyls' eliminations at high pressure, the rates were off by a mean factor of 18.1 in ωB97M-V, 19.8 in PBE0-D3(BJ) and 86.0 in r²SCAN-D4. As free-energy barriers, in ωB97M-V, 8 differences between them of over 0.2 eV (0.68 on average) were 29% off, and 100% had the right sign. So ωB97M-V missed our pass mark (tenfold, with differences under 50% off and 85% right in sign). No transition metal's rate was checked, nor the slowing at low pressure."], "members": [{"member": "Ti(CH3CH(CH3)O)4", "note": "In ωB97M-V at 300 °C the fastest is Ti(CH3CH(CH3)O)4 → TiH(CH3CH(CH3)O)3 + CH3C(CH3)O, which has the rate of its saddle. It's for single molecules, with no oligomer counted.", "ωB97M-V": -3.5, "PBE0-D3(BJ)": -4.5, "r²SCAN-D4": -3.8, "ωB97M(2)": -4.0}, {"member": "Ti(N(CH3)2)4", "note": "In ωB97M-V at 300 °C the fastest is Ti(N(CH3)2)4 → Ti(CH3NCH2)(N(CH3)2)2 + HN(CH3)2, which has the rate of its saddle. It's for single molecules, with no oligomer counted. Its own record has doubts.", "ωB97M-V": -1.0, "PBE0-D3(BJ)": 0.4, "r²SCAN-D4": -0.2, "ωB97M(2)": -0.7, "CCSD(T)": -0.7}, {"member": "TiBr4", "note": "In ωB97M-V at 300 °C the fastest is TiBr4 → TiBr3 + Br, which has only a ceiling. Each channel is weighted by the share of the formula units that are in its reactant. Its own record has doubts.", "ωB97M-V": -9.1, "PBE0-D3(BJ)": -11.6, "r²SCAN-D4": -14.4, "ωB97M(2)": -13.2, "CCSD(T)": -12.6}, {"member": "TiCl4", "note": "In ωB97M-V at 300 °C the fastest is TiCl4 → TiCl3 + Cl, which has only a ceiling. Each channel is weighted by the share of the formula units that are in its reactant.", "ωB97M-V": -15.8, "PBE0-D3(BJ)": -17.2, "r²SCAN-D4": -20.2, "ωB97M(2)": -17.9, "CCSD(T)": -17.6}, {"member": "TiF4", "note": "In ωB97M-V at 300 °C the fastest is TiF4 → TiF3 + F, which has only a ceiling. Each channel is weighted by the share of the formula units that are in its reactant.", "ωB97M-V": -32.2, "PBE0-D3(BJ)": -32.3, "r²SCAN-D4": -35.9, "ωB97M(2)": -33.2, "CCSD(T)": -33.1}, {"member": "TiI4", "note": "In ωB97M-V at 300 °C the fastest is TiI4 → TiI3 + I, which has only a ceiling. Each channel is weighted by the share of the formula units that are in its reactant. Its own record has doubts.", "ωB97M-V": -2.7, "PBE0-D3(BJ)": -5.7, "r²SCAN-D4": -7.9, "ωB97M(2)": -8.3, "CCSD(T)": -7.2}], "agreement": {"margin": 0.5, "all methods": {"on_each_member's_sign": {"agree": 5, "disagree": 0, "too_close_to_tell": 1}, "on_each_pair's_order": {"agree": 14, "disagree": 1}}, "PBE0-D3(BJ) against ωB97M-V": {"on_each_member's_sign": {"agree": 5, "disagree": 0, "too_close_to_tell": 1}, "on_each_pair's_order": {"agree": 14, "disagree": 1}, "mean_difference": -1.1, "mean_absolute_difference_as_percent_of_the_mean_size": 14.6, "mean_absolute_difference_in_changes_between_members_as_percent_of_their_mean_size": 14.7}, "r²SCAN-D4 against ωB97M-V": {"on_each_member's_sign": {"agree": 5, "disagree": 0, "too_close_to_tell": 1}, "on_each_pair's_order": {"agree": 14, "disagree": 1}, "mean_difference": -3.02, "mean_absolute_difference_as_percent_of_the_mean_size": 30.6, "mean_absolute_difference_in_changes_between_members_as_percent_of_their_mean_size": 22.8}, "ωB97M(2) against ωB97M-V": {"on_each_member's_sign": {"agree": 6, "disagree": 0}, "on_each_pair's_order": {"agree": 14, "disagree": 1}, "mean_difference": -2.17, "mean_absolute_difference_as_percent_of_the_mean_size": 21.2, "mean_absolute_difference_in_changes_between_members_as_percent_of_their_mean_size": 20.6}, "CCSD(T) against ωB97M-V": {"on_each_member's_sign": {"agree": 5, "disagree": 0}, "on_each_pair's_order": {"agree": 10, "disagree": 0}, "mean_difference": -2.08, "mean_absolute_difference_as_percent_of_the_mean_size": 18.1, "mean_absolute_difference_in_changes_between_members_as_percent_of_their_mean_size": 16.2}}}]}